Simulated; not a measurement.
{"step": "Si–Si + H₂O → Si–OH + H–Si", "site": "a vacancy of O", "place": "5.0 Å into the amorphous SiO₂ from interface 1, orthorhombic HfO₂(100) under amorphous SiO₂", "stack": "orthorhombic HfO₂(100) on amorphous SiO₂", "series": ["the reactions of one O vacancy (at O149, a vacancy of O) in a stack of orthorhombic HfO₂(100) on amorphous SiO₂, by the reagent", "the step Si–Si + H₂O → Si–OH + H–Si, at the O vacancy of amorphous SiO₂ in a stack of orthorhombic HfO₂(100) on amorphous SiO₂, by its depth at interface 1, orthorhombic HfO₂(100) under amorphous SiO₂", "Si–Si + H₂O → Si–OH + H–Si, at the vacancy that O149 leaves in a stack of orthorhombic HfO₂(100) on amorphous SiO₂, and in stacks of the same bonding, by the share of Zr among Hf and Zr"], "model": "The clean cell has 261 atoms and is 11.3 × 11.3 Å in the plane. It repeats 13 Å of orthorhombic HfO₂ and 13 Å of amorphous SiO₂, with no vacuum. The periodic stack has 13 Å of orthorhombic HfO₂(100), at its own lattice, and 13 Å of amorphous SiO₂, with two abrupt interfaces and no hydrogen. The crystal's longest axis is normal to the interfaces, so it is polarised along them, and not across them. The glass was melted and quenched between the crystal's faces, with springs to keep the crystal whole, on the learned potential NEP89, and then annealed on the learned potential PET-MAD, while a restraint kept the layers from polarising along the normal. This one was chosen from 8 that r²SCAN relaxed, by their energies, gaps, built-in fields and odd coordinations. r²SCAN aged it by keeping whichever of 210 local disturbances lowered it, and relaxed its atoms and its period. It is one model of many possible local structures.", "method": "Plane-wave PAW DFT in our DFT code, with waves that fade out about a cutoff of 510 eV and end at 561, the one k-point (¼, ¼, ¼) and 0.01 eV of Gaussian smearing. A model of springs sketched routes for this step, with its possible partners and the sides from which they meet. A learned potential followed those, and proposed 3 routes. The meta-GGA r²SCAN took a single point at each one's top, and relaxed the ends of each, with all atoms free in a fixed lattice. It ran a climbing-image nudged elastic band of five inner images on 3 of them, and the one with about the lowest top is given, with a preference for the named bonds and for low ends. The screened hybrid HSE06 then relaxed that route's ends and band again. The values in the double range-separated hybrid HISS are single points on HSE06's structures. The values in r²SCAN+rVV10 and the GGA RPBE are single points on r²SCAN's structures. The periodic images of each stage's fitted dipole are removed by this study's own model of layered dielectrics. Every functional's start, top and end were solved with a search for lower electronic states. This is one step at one site of one model, and another mechanism can be lower. The energies have no vibrations, tunnelling or temperature.", "known_errors": "Against 10 measured activation energies of H₂'s reaction with dangling bonds and of the H's loss, with zero-point terms, HSE06 was 0.35 eV off on average (16% of their size). That missed our marks, but beat predicting no change between like cases. The others' mean misses were: HISS 0.36 eV (17%), r²SCAN 0.39 eV (18%). At the Si and Ge of a channel, its barriers counted from H₂ in the gas were on average 0.33 eV too low (21%), and its energies to free an H atom 0.48 eV too high (18%). Some of the measured barriers count from H₂ dissolved in the oxide, which could move that first error by 0.1 eV (6%) either way. Those are all in Si, SiGe, SiC or SiO₂, and no other material's, passivant's or step's energy was checked. In 162 cases drawn at random, a wider search from another seed found a top over 0.1 eV lower in r²SCAN for 11, by up to 1.05 eV (65% of its barrier). In 124 cases, VASP's r²SCAN barrier on the same structures differed by 0.01 eV on average (0.9%). A site alone was relaxed once from the clean stack's structure, with no search for lower forms. ", "notes": ["In HSE06 and r²SCAN an atom over 5 Å away moves by over 0.4 Å between the ends, so the energies may include a change in the stack itself.", "In r²SCAN another route's end, with the products placed otherwise, lies 0.09 eV under this one's, so the barrier from there is that much higher.", "HSE06's start relaxed to another structure than r²SCAN's, with an atom over 0.7 Å away, so their reaction energies and the barriers from there can't be compared."], "conventions": "The reaction energy is the end's less the start's. Each is this route's own local minimum, with the reactants or the products side by side, and their lowest form can lie well under it. Atoms keep their numbers in the clean stack, but for added ones and the site's own H, which follow those, and z runs across the layers. Each near atom is given in one periodic image, so a bond may cross the cell's edge. An IAO charge is an atom's charge in our DFT code's intrinsic atomic orbitals.", "bonds_in_HSE06": {"broken": ["Si182–Si185", "O262–H264"], "formed": ["Si182–H264", "Si185–O262"]}, "barrier_eV": {"HSE06": 1.41, "HISS": 1.57, "r²SCAN": 1.28, "r²SCAN+rVV10": 1.24, "RPBE": 1.27}, "reverse_barrier_eV": {"HSE06": 2.41, "HISS": 2.66, "r²SCAN": 2.54, "r²SCAN+rVV10": 2.52, "RPBE": 2.28}, "reaction_energy_eV": {"HSE06": -0.99, "HISS": -1.09, "r²SCAN": -1.26, "r²SCAN+rVV10": -1.28, "RPBE": -1.01}, "eV over the neutral site alone and H₂O in the gas": {"start": {"HSE06": -0.22, "HISS": -0.26, "r²SCAN": -0.36, "r²SCAN+rVV10": -0.55, "RPBE": 0.09}, "top": {"HSE06": 1.2, "HISS": 1.32, "r²SCAN": 0.92, "r²SCAN+rVV10": 0.68, "RPBE": 1.37}, "end": {"HSE06": -1.21, "HISS": -1.35, "r²SCAN": -1.62, "r²SCAN+rVV10": -1.83, "RPBE": -0.92}}, "agreement_of_the_functionals": "The hybrids' path and the others' join different structures, so their values can't be compared.", "paths": {"HSE06": {"distance_along_it_angstrom": [0.0, 1.93, 3.72, 5.44, 7.28, 8.89, 10.45], "uncorrected_energy_eV": [0.0, 0.05, 0.2, 0.62, 1.41, -0.95, -0.99], "lengths_angstrom": {"Si182–Si185": [2.38, 2.38, 2.4, 2.44, 2.95, 3.71, 3.83], "Si182–H264": [5.03, 4.03, 3.35, 3.07, 2.22, 1.44, 1.45], "Si185–O262": [4.9, 3.85, 3.37, 2.54, 1.79, 1.62, 1.61], "O262–H264": [0.96, 0.96, 0.96, 0.96, 1.0, 1.97, 2.19]}}, "r²SCAN": {"distance_along_it_angstrom": [0.0, 1.34, 3.09, 4.51, 6.03, 7.49, 9.19], "uncorrected_energy_eV": [0.0, 0.05, 0.23, 0.66, 1.28, -1.12, -1.26], "lengths_angstrom": {"Si182–Si185": [2.38, 2.39, 2.42, 2.46, 2.95, 3.65, 3.84], "Si182–H264": [4.37, 3.62, 3.21, 2.99, 2.23, 1.44, 1.45], "Si185–O262": [4.13, 3.61, 3.14, 2.31, 1.8, 1.62, 1.62], "O262–H264": [0.96, 0.96, 0.97, 0.97, 1.01, 1.93, 2.22]}}}, "hydrogen's_vibrations_in_r²SCAN": {"moving_atoms_with_all_others_held": ["H264"], "harmonic_modes_per_cm": {"start": [439, 1144, 3688], "top": [592, 731, 2832], "end": [849, 948, 2368]}, "note": "The top's unstable mode needs atoms that are held here, so it isn't among these, and the top's zero-point term keeps a mode too many.", "zero_point_energy_to_add_eV": {"barrier": {"H": -0.069, "D": -0.049}, "reverse_barrier": {"H": -0.001, "D": 0.0}, "reaction_energy": {"H": -0.069, "D": -0.048}}}, "rates": {"about": "Estimates as (kT/h) exp(−barrier/kT), with any zero-point term above, and with no entropy or tunnelling. They are for atoms that already lie as at that end, so the supply of a reactant isn't in them. A barrier under 0.15 eV has none, nor has a path with no top between its ends, or an end that is held or that lies over a dip. The isotope ratio is from the harmonic partition functions of the modes above. An error of 0.1 eV is a factor of 18 at 125 °C, and of 6 at 400 °C.", "forward at 125 °C": {"log10_per_second": {"HSE06": -4.1, "HISS": -6.1, "r²SCAN": -2.4, "r²SCAN+rVV10": -1.9, "RPBE": -2.3}, "rate_over_that_with_D_for_every_moving_H": 1.8}, "forward at 400 °C": {"log10_per_second": {"HSE06": 3.1, "HISS": 1.9, "r²SCAN": 4.1, "r²SCAN+rVV10": 4.4, "RPBE": 4.2}, "rate_over_that_with_D_for_every_moving_H": 1.4}, "reverse at 125 °C": {"log10_per_second": {"HSE06": -17.6, "HISS": -20.7, "r²SCAN": -19.2, "r²SCAN+rVV10": -19.0, "RPBE": -15.9}, "rate_over_that_with_D_for_every_moving_H": 0.9}, "reverse at 400 °C": {"log10_per_second": {"HSE06": -4.9, "HISS": -6.8, "r²SCAN": -5.9, "r²SCAN+rVV10": -5.7, "RPBE": -3.9}, "rate_over_that_with_D_for_every_moving_H": 0.9}}, "electrons_in_HSE06": {"gap of orthorhombic HfO₂, eV": 6.03, "start": {"iao_charges": {"O262": -0.81, "H263": 0.39, "H264": 0.39, "Si182": 1.38, "Si185": 1.39}, "localised orbitals over the valence edge of orthorhombic HfO₂": [{"eV": 0.32, "spin": "both", "filling": 1.0, "largest_shares": {"O262": 0.65}}, {"eV": 0.68, "spin": "both", "filling": 1.0, "largest_shares": {"Si182": 0.25, "Si185": 0.24, "O209": 0.11, "O210": 0.09}}]}, "top": {"iao_charges": {"O262": -0.68, "H263": 0.42, "H264": 0.35, "Si182": 1.06, "Si185": 1.69}, "localised orbitals over the valence edge of orthorhombic HfO₂": [{"eV": 2.58, "spin": "both", "filling": 1.0, "largest_shares": {"Si182": 0.34, "H264": 0.18, "O148": 0.07, "O210": 0.07}}]}, "end": {"iao_charges": {"O262": -0.85, "H263": 0.41, "H264": -0.19, "Si182": 1.57, "Si185": 1.83}, "localised orbitals over the valence edge of orthorhombic HfO₂": [{"eV": 0.05, "spin": "both", "filling": 1.0, "largest_shares": {"O262": 0.27, "H264": 0.27, "O148": 0.1, "O211": 0.09}}]}}, "ends_in_HSE06": {"start": [{"atom": "O262", "bonds_angstrom": {"H264": 0.962, "H263": 0.962}, "bond_angles_degrees": [103.2]}, {"atom": "H263", "bonds_angstrom": {"O262": 0.962}}, {"atom": "H264", "bonds_angstrom": {"O262": 0.962}}, {"atom": "Si182", "bonds_angstrom": {"O211": 1.601, "O148": 1.611, "O210": 1.629, "Si185": 2.375}, "bond_angles_degrees": [92.4, 104.5, 107.2, 108.3, 114.7, 126.2]}, {"atom": "Si185", "bonds_angstrom": {"O224": 1.613, "O209": 1.636, "O194": 1.647, "Si182": 2.375}, "bond_angles_degrees": [92.8, 104.9, 109.7, 110.3, 111.8, 124.3]}], "end": [{"atom": "O262", "bonds_angstrom": {"H263": 0.956, "Si185": 1.612}, "bond_angles_degrees": [120.9]}, {"atom": "H263", "bonds_angstrom": {"O262": 0.956}}, {"atom": "H264", "bonds_angstrom": {"Si182": 1.451}}, {"atom": "Si182", "bonds_angstrom": {"H264": 1.451, "O210": 1.604, "O211": 1.614, "O148": 1.629}, "bond_angles_degrees": [103.3, 103.8, 108.1, 109.2, 114.3, 118.5]}, {"atom": "Si185", "bonds_angstrom": {"O224": 1.606, "O262": 1.612, "O209": 1.615, "O194": 1.631}, "bond_angles_degrees": [104.3, 106.8, 107.7, 110.9, 111.0, 116.1]}]}, "near_atoms_in_HSE06_angstrom": {"start": {"H264": [0.8, 0.57, 2.8], "O262": [0.52, -0.25, 3.21], "H263": [1.35, -0.67, 3.45], "Si182": [-0.4, -1.16, -1.76], "Si185": [1.5, 0.24, -1.56], "O217": [-1.9, 1.59, 0.87], "O226": [-0.66, 2.04, -1.44], "O148": [-0.78, -2.4, -0.8], "O211": [-1.76, -0.4, -2.14], "O194": [1.44, 1.51, -2.6], "O209": [2.48, -0.85, -2.3], "Si155": [-1.97, 2.33, -0.56], "O221": [-1.25, -2.61, 1.69], "O140": [-2.4, -0.34, 2.57], "O224": [2.16, 0.69, -0.16], "Si173": [-0.79, -3.44, 0.41], "O228": [0.67, -4.03, 0.69], "O210": [0.16, -1.85, -3.12], "O146": [2.0, 1.99, 2.12], "Si157": [-2.87, 1.1, 2.08], "Si181": [0.04, 2.27, -2.88], "Si184": [-2.13, -1.9, 2.8], "Si172": [-3.24, 0.09, -1.81], "O206": [-3.76, -0.75, -0.53], "Si156": [2.85, 1.82, 0.74], "Si162": [1.73, -1.7, -3.46], "O258": [-1.33, -2.1, 4.19], "O254": [1.76, -0.75, -4.76], "O245": [3.29, -1.34, 3.52], "Si163": [2.34, 3.18, 3.19], "O212": [1.01, 3.35, 4.08], "Si160": [3.61, -2.82, 2.92], "O150": [1.33, 1.37, 5.92], "Si151": [4.43, -0.6, 4.49]}, "top, those over 0.1 Å from the start": {"H264": [0.0, 0.0, 0.0], "O262": [0.9, 0.38, 0.24], "H263": [1.07, 0.96, 1.02], "Si182": [-0.68, -1.16, -1.76], "Si185": [1.76, 0.45, -1.32], "O217": [-1.9, 1.62, 0.75], "O226": [-0.82, 2.11, -1.54], "O148": [-1.38, -2.49, -1.03], "O211": [-1.96, -0.37, -2.41], "O194": [1.4, 1.57, -2.44], "O209": [2.33, -0.87, -2.07], "Si155": [-2.11, 2.38, -0.66], "O221": [-1.36, -2.52, 1.59], "O140": [-1.92, -0.13, 2.65], "O224": [3.05, 1.08, -0.54], "Si173": [-0.92, -3.31, 0.26], "O228": [0.67, -3.37, 0.34], "O210": [0.07, -1.83, -3.07], "O146": [2.26, 2.08, 1.86], "Si157": [-2.69, 1.17, 2.08], "Si184": [-2.05, -1.73, 2.78], "Si172": [-3.39, 0.15, -1.93], "O206": [-3.86, -0.66, -0.61], "Si156": [3.38, 2.11, 0.63], "Si162": [1.64, -1.64, -3.32], "O258": [-1.24, -2.07, 4.15], "O254": [1.79, -0.7, -4.64], "Si163": [2.45, 3.09, 3.16], "O212": [1.07, 3.16, 4.0]}, "end, those over 0.1 Å from the start": {"H264": [-0.79, -0.68, -0.37], "O262": [1.19, 0.26, -0.34], "H263": [0.57, 0.88, 0.05], "Si182": [-0.98, -1.43, -1.6], "Si185": [2.19, 0.72, -1.51], "O217": [-1.86, 1.6, 0.7], "O226": [-0.68, 1.98, -1.57], "O148": [-1.48, -2.89, -1.07], "O211": [-2.05, -0.64, -2.51], "O194": [1.58, 1.74, -2.62], "O209": [2.66, -0.62, -2.28], "Si155": [-2.03, 2.27, -0.76], "O221": [-1.5, -2.67, 1.58], "O140": [-1.84, -0.16, 2.58], "O224": [3.43, 1.39, -0.73], "Si173": [-0.96, -3.51, 0.33], "O228": [0.63, -3.38, 0.42], "O210": [0.28, -1.62, -2.57], "O146": [2.38, 2.18, 1.79], "Si157": [-2.63, 1.13, 2.03], "Si184": [-2.06, -1.75, 2.76], "Si172": [-3.41, 0.06, -2.0], "O206": [-3.88, -0.69, -0.65], "Si156": [3.54, 2.24, 0.62], "Si162": [1.73, -1.52, -3.25], "O258": [-1.25, -2.09, 4.12], "O254": [1.6, -0.74, -4.67], "O245": [3.33, -1.27, 3.6], "Si163": [2.51, 3.13, 3.13], "O212": [1.12, 3.16, 3.98], "Si160": [3.62, -2.72, 2.96]}}, "other_routes_in_r²SCAN": ["Its top lies 0.06 eV over the given one's.", "Its top lies 0.22 eV over the given one's."], "run_times": ["r²SCAN relaxation in our DFT code (261 atoms): 95 s on 16 vCPUs (AMD EPYC).", "r²SCAN single point with a search for lower states in our DFT code, 2 runs (260 to 261 atoms): 261 to 1,214 s each on 16 vCPUs (AMD EPYC, Intel Xeon Platinum 8259CL).", "sketches of the reaction's routes from a model of springs: 4 s on 2 vCPUs (AMD EPYC).", "searches for saddles and their ends with a learned potential, and not DFT (263 atoms): 71 s on one shared H100.", "r²SCAN single point in our DFT code, 3 runs (263 atoms): 62 to 124 s each on 16 vCPUs (AMD EPYC, Intel Xeon 6975P-C).", "r²SCAN relaxation of a reaction's end in our DFT code, 7 runs (260 to 263 atoms): 263 to 645 s each on 16 vCPUs (AMD EPYC, AMD EPYC 9755, Intel Xeon, Intel Xeon 6975P-C).", "r²SCAN elastic band in our DFT code, 3 runs (263 atoms): 1,195 to 1,394 s each on 32 vCPUs (AMD EPYC, Intel Xeon).", "r²SCAN single point with a search for lower states in our DFT code, 3 runs (263 atoms): 18 to 27 s each on one H100.", "HSE06 relaxation in our DFT code (261 atoms): 481 s on 32 vCPUs (AMD EPYC).", "HSE06 single point with a search for lower states in our DFT code (261 atoms): 63 s on one H200.", "HSE06 relaxation of a reaction's end in our DFT code, 3 runs (260 to 263 atoms): 24 to 33 s each on one H100.", "HSE06 elastic band in our DFT code (263 atoms): 198 s on one H100.", "HSE06 single point with a search for lower states in our DFT code, 4 runs (260 to 263 atoms): 59 to 61 s each on one H100.", "HISS single point with a search for lower states in our DFT code, 4 runs (260 to 263 atoms): 77 to 79 s each on one H100.", "HISS single point with a search for lower states in our DFT code (261 atoms): 75 s on one H200.", "RPBE single point with a search for lower states in our DFT code, 4 runs (261 to 263 atoms): 12 to 13 s each on one H100.", "RPBE single point with a search for lower states in our DFT code (260 atoms): 271 s on 16 vCPUs (Intel Xeon).", "r²SCAN+rVV10 single point with a search for lower states in our DFT code, 4 runs (261 to 263 atoms): 14 to 24 s each on one H100.", "r²SCAN+rVV10 single point with a search for lower states in our DFT code (260 atoms): 198 s on 16 vCPUs (AMD EPYC).", "r²SCAN displacements of hydrogen in our DFT code, 3 runs (263 atoms): 361 to 939 s each on 16 vCPUs (AMD EPYC 9755, Intel Xeon 6975P-C, Intel Xeon Platinum 8175M)."]}